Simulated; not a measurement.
{"formula": "NaCuThTe3", "space_group": "Cmcm", "property": "band gap", "method": {"name": "HSE06, without phonons or spin–orbit coupling, but for the values that name the coupling", "program": "dft", "known_error": "In our tests on 80 compounds of Cu or Ag, HSE06 missed the measured gap by 0.35 eV on average, and was usually too narrow."}, "notes": ["The change that spin–orbit coupling makes to the gap is from HSE06 made self-consistent with it.", "Coordinates of k are in the reciprocal axes of the conventional cell."], "structure": {"cell": {"a": 4.338, "b": 14.454, "c": 11.528}, "sites": [["Na", "4c", 0, 0.2422, 0.25], ["Cu", "4c", 0, 0.5248, 0.25], ["Th", "4a", 0, 0, 0], ["Te", "4c", 0, 0.9157, 0.25], ["Te", "8f", 0, 0.3582, 0.5758]], "relaxed_in": "r²SCAN+rVV10", "starting_structure": "a calculated one from the Open Quantum Materials Database"}, "values": {"band_gap_eV": 1.56, "gap_type": "direct", "valence_top_at": "zone-boundary point k = (0, 1, 0)", "conduction_bottom_at": "zone-boundary point k = (0, 1, 0)", "least_direct_gap_eV": 1.56, "band_gap_with_spin_orbit_eV": 1.35, "gap_type_with_spin_orbit": "indirect", "least_direct_gap_with_spin_orbit_eV": 1.42}, "ground_state": {"method": "r²SCAN+rVV10", "program": "dft", "energy_above_hull_meV_per_atom": 7, "band_gap_eV": 1.22, "band_gap_with_spin_orbit_eV": 1.09, "magnetic_order": "none"}, "notes_on_the_results": {"notes": ["The valence bands are as high at Γ, to within 0.01 eV."]}, "run_times": {"this_property": ["HSE06 single point with band energies (12 atoms, 48 k-points, bands at 1 k-point): 20 s on 16 vCPUs (AMD EPYC).", "HSE06 single point (12 atoms, 12 k-points): 9 s on 16 vCPUs (AMD EPYC).", "HSE06+SOC single point (12 atoms, 12 k-points): 50 s on 16 vCPUs (AMD EPYC).", "Together these used 21 vCPU-minutes."]}}